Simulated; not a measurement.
{"formula": "FeVF6", "space_group": "R-3", "property": "lattice thermal conductivity", "of": {"temperature_K": 600}, "method": {"name": "the phonons' Boltzmann equation with three-phonon, four-phonon and isotope scattering but none by spins, and wave-like tunnelling between branches, on forces from r²SCAN+U", "program": "The DFT code, phono3py 4.13 and FourPhonon 1.3, with our own scripts for the force constants", "known_error": "In our test of r²SCAN near 300 K on 7 crystals with such strongly damped phonons, it was typically a factor of 1.4 from the measured value, and mostly too low. None of those was a metal or a magnet, or held hydrogen."}, "notes": ["The crystal is taken as perfectly ordered, and any mixing of its elements on one kind of site, as in a solid solution, would usually lower the conductivity, and greatly if their masses differ widely.", "The conductivity is a mean over directions, for the perfect lattice as it is at 0 K, whether or not that survives to this temperature.", "The force constants were fitted to the forces in 170 randomly displaced supercells, with Born charges found by perturbation theory with PBEsol+U, on the crystal as relaxed in that, with a U of 3.5 eV on Fe and 2.4 eV on V.", "The forces are those of the ferrimagnetic state that was calculated, at 0 K. Heat that the spins carry is left out, and so is their scattering of phonons. That scattering would lower the lattice's part, above all where the spins are disordered. In our test at 300 K, MnF₂, MnO and MnTe, and NiO and Fe₂O₃ with a U, came out at 0.7 to 1.4 times their measured conductivities, but Cr₂O₃ at 3.4 times.", "The strongest bonds set the cubic forces' share, which says little of a loosely held atom.", "The carriers' medians are weighted by the heat that each mode carries, and that of the free path needn't be the product of the other two. These medians follow whichever modes still carry the heat, so more scattering can raise them.", "Branches are counted from the lowest at each wavevector.", "The phonons' mesh has 1,089 wavevectors, and a listed mode's share of the heat is that of all its equivalent wavevectors together. The modes nearest Γ also stand for the longer waves that the mesh misses, so their shares, and those of the lowest frequencies, depend on the mesh. The four-phonon rates are sampled at random, so the lifetime and share of a mode that is scattered mostly that way can be far off.", "Tunnelling between branches is in the conductivity, and is left out of the shares of the heat and of the medians.", "The heat capacity and the diffusivity too are the vibrations' alone.", "Wavevectors q are in the reciprocal axes of the conventional cell.", "The remaining notes are on the crystal's structure and ground state.", "In our tests on five chlorides and bromides, the gap in r²SCAN with a U was up to 1.5 eV too narrow. We have tested no fluoride, whose gap may be several eV too narrow.", "r²SCAN+U can choose the wrong magnetic order, or give one to a crystal that really has none."], "caution": "Some of these results are doubtful; see the notes after them.", "values": {"conductivity_W_per_m_K": 3.8, "conductivity_by_axis_W_per_m_K": {"a": 3.4, "b": 3.4, "c": 4.7}, "isotopically_pure_conductivity_W_per_m_K": 3.8, "conductivity_in_100_nm_grains_W_per_m_K": 3.4, "conductivity_by_axis_within_one_100_nm_grain_W_per_m_K": {"a": 3.1, "b": 3.1, "c": 4.1}, "frequency_below_which_heat_is_carried_in_100_nm_grains_cm-1": {"50%": 88, "90%": 321}, "percent_of_heat_by_the_lowest_three_branches_in_100_nm_grains": 70, "lattice_thermal_diffusivity_mm2_per_s": 1.2, "isochoric_heat_capacity_MJ_per_m3_K": 3.14, "heat_carriers": {"median_free_path_nm": 6.1, "median_speed_km_per_s": 3.2, "median_lifetime_ps": 2.0, "percent_of_heat_capacity_that_carries_half_the_heat": 2.5}, "frequency_below_which_heat_is_carried_cm-1": {"50%": 82, "90%": 308}, "percent_of_heat_by_frequency_cm-1": {"0 to 50": 28, "50 to 100": 36, "100 to 150": 12, "150 to 200": 6, "200 to 250": 4, "250 to 300": 3, "300 to 350": 4, "350 to 400": 3, "over 400": 4}, "percent_of_heat_by_branch": {"1": 31, "2": 28, "3": 15, "4": 1, "5": 2, "6": 2, "7 to 24": 21}, "modes_that_carry_the_most_heat": [{"branch": 2, "at": "q = (1/11, 0, 0)", "equivalent_wavevectors": 6, "frequency_cm-1": 24, "speed_km_per_s": 4.1, "lifetime_ps": 19, "percent_of_heat": 3.8}, {"branch": 1, "at": "q = (1/11, 0, 0)", "equivalent_wavevectors": 6, "frequency_cm-1": 21, "speed_km_per_s": 4.1, "lifetime_ps": 17, "percent_of_heat": 3.4}, {"branch": 2, "at": "q = (0, 1/11, 1/3)", "equivalent_wavevectors": 6, "frequency_cm-1": 32, "speed_km_per_s": 4.0, "lifetime_ps": 16, "percent_of_heat": 3.0}, {"branch": 3, "at": "q = (1/11, 0, 0)", "equivalent_wavevectors": 6, "frequency_cm-1": 34, "speed_km_per_s": 5.7, "lifetime_ps": 7.2, "percent_of_heat": 2.8}, {"branch": 3, "at": "q = (0, 0, 1/3)", "equivalent_wavevectors": 2, "frequency_cm-1": 45, "speed_km_per_s": 5.3, "lifetime_ps": 11, "percent_of_heat": 1.7}, {"branch": 1, "at": "q = (0, 1/11, 1/3)", "equivalent_wavevectors": 6, "frequency_cm-1": 27, "speed_km_per_s": 2.9, "lifetime_ps": 12, "percent_of_heat": 1.2}, {"branch": 1, "at": "q = (1/11, 0, 1/3)", "equivalent_wavevectors": 6, "frequency_cm-1": 25, "speed_km_per_s": 2.4, "lifetime_ps": 16, "percent_of_heat": 1.1}, {"branch": 3, "at": "q = (1/11, 0, 1/3)", "equivalent_wavevectors": 6, "frequency_cm-1": 55, "speed_km_per_s": 4.8, "lifetime_ps": 3.9, "percent_of_heat": 1.1}], "heat_capacity_weighted_anharmonic_linewidth_percent_of_frequency": 5.8, "cubic_forces_at_classical_thermal_displacements_percent_of_harmonic": 28, "four_phonon_percent_of_heat_carrying_phonons_scattering": 17, "tunnelling_percent_of_conductivity": 19}, "structure": {"cell": {"a": 5.078, "c": 13.459}, "sites": [["Fe", "3a", 0, 0, 0], ["V", "3b", 0, 0, 0.5], ["F", "18f", -0.0014, 0.3834, 0.75]], "relaxed_in": "r²SCAN+U (U = 2.5 eV on Fe and 1 eV on V)", "starting_structure": "a calculated one from the Alexandria database"}, "ground_state": {"method": "r²SCAN+U", "program": "dft", "energy_above_hull_meV_per_atom": 1, "magnetic_order": "ferrimagnetic"}, "notes_on_the_results": {"notes": ["The conductivity would be 17% higher without four-phonon scattering, and 1% lower in the relaxation-time approximation.", "Our own correction for the longest sound waves, which phono3py's mesh samples poorly, gives 7% of the conductivity.", "The grains' walls are taken to scatter every phonon. The conductivity in grains includes 0.72 W/(m K) of tunnelling, which was calculated again with the walls' scattering added to the modes' widths. The values by axis within one grain include tunnelling.", "Tunnelling isn't calculated again for the mean values without four-phonon scattering and with one isotope of each element, but is held at 0.72 W/(m K).", "By the fitted force constants, the lowest optical mode at Γ is 126 cm⁻¹, with 100% of its kinetic energy on F; and the lowest mode of the waves that double the cell, at q = (0, 1/2, 1), is 72 cm⁻¹, with 43% of its kinetic energy on F, 31% on Fe and 27% on V. A mode can be low because its atoms are heavy, so these shares needn't show which atom is held most loosely.", "At 600 K its phonons are strongly damped. Heat then also shifts their frequencies, which is left out, and can change the value by a third or more.", "A separate calculation of its harmonic spectrum, by frozen waves, found no imaginary mode at its own wavevectors."]}, "run_times": {"this_property": ["Drawing of randomly displaced supercells: 1 s on 4 vCPUs (AMD EPYC).", "r²SCAN+U single point, 158 runs (spin-polarised): from 11 s (32 atoms, 12 k-points) to 2.0 min (40 atoms, 50 k-points) on 16 vCPUs, summing to 89 min.", "r²SCAN+U single point, 16 runs (24 atoms, 18 k-points, spin-polarised): 43 s to 2.5 min each on 4 vCPUs (AMD EPYC), summing to 17 min.", "PBEsol+U single point, 6 runs (8 atoms, spin-polarised): from 6 s (4×4×4 k-mesh, light settings) to 17 s (432 k-points) on 4 vCPUs (AMD EPYC), summing to 60 s.", "PBEsol+U search for the lowest filling of the orbitals, 2 runs (8 atoms, 3×3×3 k-mesh, spin-polarised, light settings): 2 to 16 s each on 4 vCPUs (AMD EPYC).", "PBEsol+U relaxation (8 atoms, 6×6×6 k-mesh, spin-polarised, 6 steps): 11 s on 16 vCPUs (AMD EPYC).", "PBEsol+U single point with band energies (8 atoms, 432 k-points, bands at 249 k-points, spin-polarised): 10 s on 16 vCPUs (AMD EPYC).", "PBEsol+U single point with band energies (8 atoms, 432 k-points, bands at 67 k-points, spin-polarised): 19 s on 4 vCPUs (AMD EPYC).", "PBEsol+U DFPT permittivity and Born charges with their ground state (8 atoms, 6×6×6 k-mesh, further k-points of its own for the field's response, spin-polarised): 27 s on 16 vCPUs (AMD EPYC).", "phono3py and FourPhonon, phonon Boltzmann transport with three-phonon scattering and randomly sampled four-phonon processes, after a fit of force constants to given forces (8 atoms, 1,089 three-phonon q-points): 3.5 min on 16 vCPUs (AMD EPYC).", "Together these used 26 vCPU-hours."]}}